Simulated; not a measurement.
{"formula": "SrCaMo2O8", "space_group": "I-4m2", "property": "electronic permittivity and Born charges", "method": {"name": "HSE06 perturbation theory, with the ions held, on the structure from r²SCAN", "program": "dft", "known_error": "In our tests of HSE06 on 19 crystals without moments, the electronic permittivity was typically 2% from the measured one, and at worst 35% too low."}, "notes": ["The indices and the reflectance, at normal incidence, hold well below the gap and above the vibrations, and the polarisability is by Clausius and Mossotti's relation. A single permittivity is a mean over directions, and the single index and the reflectance follow from the mean electronic permittivity. The principal indices are listed lowest first, and the birefringence is their spread.", "Tensors have x along a and y in the plane of a and b, and a Born tensor is that of the atom at its site's listed position, with a row for each direction of the field. An element's sites are numbered in the structure's order.", "The structure's stability wasn't tested in HSE06.", "The remaining notes are on the crystal's structure and ground state.", "In a wide-gap oxide of Ti, V, Nb, Ta, Mo or W, the gap in r²SCAN is typically 0 to 15% below the measured edge of absorption, by our tests."], "structure": {"cell": {"a": 7.53, "c": 6.707}, "sites": [["Sr", "2a", 0, 0, 0], ["Ca", "2c", 0, 0.5, 0.25], ["Mo", "2b", 0, 0, 0.5], ["Mo", "2d", 0, 0.5, 0.75], ["O", "8i", 0.187, 0, 0.6598], ["O", "8i", 0.3184, 0, 0.084]], "relaxed_in": "r²SCAN", "starting_structure": "a calculated one from the Alexandria database"}, "values": {"electronic_permittivity": 3.02, "refractive_index": 1.74, "principal_refractive_indices": [1.708, 1.708, 1.793], "birefringence": 0.086, "reflectance_below_the_gap": 0.072, "electronic_polarisability_Å3_per_formula_unit": 18.2, "electronic_permittivity_tensor": [[2.92, 0, 0], [0, 2.92, 0], [0, 0, 3.22]], "born_charges_e": [{"site": "Sr", "mean": 2.81, "tensor": [[2.67, 0, 0], [0, 2.67, 0], [0, 0, 3.09]]}, {"site": "Ca", "mean": 2.84, "tensor": [[2.64, 0, 0], [0, 2.64, 0], [0, 0, 3.23]]}, {"site": "Mo1", "mean": 3.78, "tensor": [[3.64, 0, 0], [0, 3.64, 0], [0, 0, 4.05]]}, {"site": "Mo2", "mean": 3.87, "tensor": [[3.66, 0, 0], [0, 3.66, 0], [0, 0, 4.31]]}, {"site": "O1", "mean": -1.65, "tensor": [[-2.4, 0, -1.01], [0, -0.74, 0], [-0.99, 0, -1.82]]}, {"site": "O2", "mean": -1.67, "tensor": [[-2.42, 0, -1.08], [0, -0.75, 0], [-1.05, 0, -1.85]]}]}, "ground_state": {"method": "r²SCAN", "program": "dft", "energy_above_hull_meV_per_atom": 51, "magnetic_order": "none"}, "run_times": {"this_property": ["HSE06 single point (12 atoms, 3×3×3 k-mesh): 11 s on 16 vCPUs (Intel Xeon).", "HSE06 DFPT permittivity and Born charges with their ground state (12 atoms, 3×3×3 k-mesh, further k-points of its own for the field's response): 62 s on 16 vCPUs (Intel Xeon).", "Together these used 19 vCPU-minutes."]}}